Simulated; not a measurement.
{"formula": "ZnTi2Se4", "space_group": "Fd-3m", "property": "plasma frequency and Fermi velocity", "method": {"name": "r²SCAN", "program": "The DFT code and BoltzTraP2 26.3.1", "known_error": "In our tests on 28 metals, its plasma frequencies missed the measured ones by 13% in the median and were mostly too high, most of all in the magnets Fe and FeSn, at 1.7 and 2.6 times the measured."}, "notes": ["BoltzTraP2 interpolated the bands from 35 irreducible k-points. The sums over the Fermi surface are at 300 K, without spin–orbit coupling. The plasma frequency is Drude's, unscreened. All electrons are taken to have one mean free path λ, which isn't calculated. Correlations that make electrons heavier are left out.", "These are the figures of the magnetic order that is given, and can change much with that order.", "The remaining notes are on the crystal's structure and ground state.", "Without a U, r²SCAN can turn an insulating sulfide or selenide with moments into a metal, as r²SCAN did GaV₄S₈ in our tests, though most such metals had no gap in HSE06 either.", "r²SCAN can give a metal moments that are too large, or that the real one lacks, and can choose the wrong order."], "caution": "The crystal's structure or ground state is in some doubt; see the notes after the results.", "structure": {"origin_choice": 2, "cell": {"a": 10.707}, "sites": [["Zn", "8a", 0.125, 0.125, 0.125], ["Ti", "16d", 0.5, 0.5, 0.5], ["Se", "32e", 0.256, 0.256, 0.256]], "relaxed_in": "r²SCAN", "starting_structure": "a calculated one from the Alexandria database"}, "values": {"plasma_frequency_eV": 1.2, "rms_fermi_velocity_1e5_m_per_s": 1.59, "resistivity_times_mean_free_path_1e-16_ohm_m2": 58.2, "spin_polarisation_of_current_percent": 93}, "ground_state": {"method": "r²SCAN", "program": "dft", "energy_above_hull_meV_per_atom": 31, "magnetic_order": "ferromagnetic"}, "notes_on_the_results": {"notes": ["The mean plasma frequency is 1.18 eV for the majority spin and 0.22 eV for the minority spin, which add in squares. In these sums the two spins have 0.48 and 0.00 states per eV and atom. With one relaxation time, the current's spin polarisation is 93%, in favour of the majority spin.", "The remaining notes are on the crystal's structure and ground state.", "The Ti ions lie on a symmetry axis and, by a rough count from the net moment, may have their d level partly filled, and no run started from a Jahn–Teller distortion that alternates from ion to ion. So r²SCAN could have missed a gap that needs such a distortion, or an order of the orbitals or charges."]}, "run_times": {"this_property": ["r²SCAN single point with band energies, 3 runs (14 atoms, 8×8×8 k-mesh, spin-polarised): from 18 s (bands at 16 k-points) to 49 s (bands at 320 k-points) on 16 vCPUs (AMD EPYC), summing to 87 s.", "BoltzTraP2, band interpolation and Boltzmann transport, 2 runs (14 atoms, 9 bands): 3 s (16 irreducible k-points) and 3 s (35 irreducible k-points) on 4 vCPUs (Intel Xeon).", "Together these used 24 vCPU-minutes."]}}